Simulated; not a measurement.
{"formula": "Tl2TcClF5", "space_group": "I4mm", "property": "a calculation that gave no result", "of": {"calculation": "magnetocrystalline anisotropy", "settings": {"functional": "r2SCAN", "self-consistent": false}}, "method": {"name": "magnetocrystalline anisotropy, for the crystal as relaxed in r²SCAN", "program": "dft"}, "notes": ["The remaining notes are on the crystal's structure and ground state.", "With spin–orbit coupling a gap in r²SCAN is usually too narrow, so it needn't be nearer the real one than the gap without.", "r²SCAN can choose the wrong magnetic order, or give one to a crystal that really has none."], "caution": "The crystal's structure or ground state is in some doubt; see the notes after the results.", "structure": {"cell": {"a": 6.467, "c": 8.357}, "sites": [["Tl", "4b", 0, 0.5, 0], ["Tc", "2a", 0, 0, 0.2481], ["Cl", "2a", 0, 0, 0.9665], ["F", "2a", 0, 0, 0.4794], ["F", "8c", 0.2124, 0.2124, 0.2501]], "relaxed_in": "r²SCAN", "starting_structure": "a calculated one from the Alexandria database"}, "ground_state": {"method": "r²SCAN", "program": "dft", "energy_above_hull_meV_per_atom": 34, "magnetic_order": "antiferromagnetic"}, "notes_on_the_results": {"notes": ["The anisotropy is not settled, since the spins' response to spin–orbit coupling could not be solved in second variation. Self-consistent runs, which don't need that response, weren't made.", "The remaining notes are on the crystal's structure and ground state.", "Without a U, the gap in r²SCAN of a compound with moments on an open d shell can be several times too narrow."]}, "run_times": {"this_calculation": ["r²SCAN single point with force-theorem magnetic anisotropy, stopped by an error (18 atoms, 32 k-points, spin-polarised): 38 s on 16 vCPUs (Intel Xeon).", "r²SCAN single point (18 atoms, 32 k-points, spin-polarised): 40 s on 4 vCPUs (Intel Xeon).", "pymatgen, Ewald sums of magnetic dipoles: 1 s on 4 vCPUs (AMD EPYC).", "Together these used 13 vCPU-minutes."]}}